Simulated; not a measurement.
{"property": "adsorption energy", "adsorbate": "BuSH", "adsorbate_name": "butanethiol", "adsorbate_formula": "C4H10S", "surface": "Ru(0001), with a quarter layer of O in hcp hollows (2×2)", "series": ["Adsorption of H2S and the thiols, RSH, on Ru(0001), with a quarter layer of O in hcp hollows (2×2), changing the group R", "Adsorption of butyl compounds, BuX, on Ru(0001), with a quarter layer of O in hcp hollows (2×2), changing the head group X", "Adsorption of BuSH on metals with adsorbed O, changing the metal, with its usual cover of O", "Adsorption of BuSH on the metals, nitrides and oxides that meet in selective deposition, changing the surface", "Adsorption of BuSH on Ru(0001), changing how the surface is ended"], "definition": "The energy of the slab with one adsorbate, less those of the relaxed clean slab and the free adsorbate, so that a negative one means binding. It has no zero-point, thermal or spin–orbit term.", "method": "Plane-wave PAW DFT, with a dipole correction and Gaussian smearing of 0.2 eV, extrapolated to none. r²SCAN+rVV10 relaxed the slabs at a cutoff of 570 eV with a shifted 2×2 mesh, and their energies are single points with a shifted 3×3 mesh. rev-vdW-DF2 and vdW-DF2 each relaxed the lowest structure and its references again, with no search of its own (so a looser form may be lower in it) and with the slab scaled to its own lattice, at 510 eV (570 for vdW-DF2). The free adsorbate is in a box, at Γ with 0.01 eV of smearing, relaxed from a conformer that the learned potential OrbMol chose. The DFT code's cutoffs are the middle of a smooth edge, and its single points have its search for lower electronic states. The slab's runs have no spin.", "slab": "The slab was cut from the bulk crystal, with 4 atomic layers. The lowest 2 are held at the bulk's places. Its cell has 64 Ru and 4 O, and one adsorbate on one side, which is 0.99 per nm².", "search": "The learned potential PET-MAD with D3 and another learned potential proposed poses from 240 starts and 48 further moves. DFT took a few steps in 10 trials, and went on to relax 4. The search was for the whole molecule, and didn't look for its reactions, whose products may lie much lower. Starts were put in contact, so a barrier may lie between the gas and a structure here.", "known_errors": "This sort of face wasn't checked against measurements. On others r²SCAN+rVV10 mostly bound small adsorbates too strongly, with mean errors of 23% for atoms, radicals and CO on bare metals, 31% for other molecules there and 41% on bare conducting compounds. Against the RPA on its own structures, on Cu, Ru, Mo and TiN, r²SCAN+rVV10 bound molecules more strongly by 0.42 eV on average (44%, in 38 cases), and atoms and radicals by 0.45 eV (12%, in 17). rev-vdW-DF2 did so by 21% and 13%. In 70 random cases, two searches that were at least as thorough as this one differed by over 0.05 eV in five (by up to 1.2 eV, or about 50%), and in a sixth only one of them found a minimum with the molecule whole. So a lower structure is missed in a few per cent or more. In 25 cases, 1.3 to 2 times the area moved the energy by 0.02 eV on average (1%), and 0.19 at most. On ten metallic faces two more held layers moved CO's and O's energies by 0.06 eV on average (2%), and by 0.13 at most.", "adsorption_energy_eV": {"r²SCAN+rVV10": -1.92, "rev-vdW-DF2": -1.7, "vdW-DF2": -1.24}, "agreement": "The 3 functionals agree on the sign. They span 0.68 eV, or 35% of r²SCAN+rVV10's value.", "log10_of_the_desorption_rate_per_s": {"about": "Only an estimate, which takes the binding energy for the barrier. Its prefactor of 1e16 per second is assumed, and could be off by two or three powers of ten. Each 0.1 eV of error in the energy is about another, and r²SCAN+rVV10 mostly binds too strongly, so the true rate is probably higher, and may lie outside the range. A reaction may come first.", "150 °C": {"r²SCAN+rVV10": -7, "range_over_the_functionals": [-7, 1]}, "300 °C": {"r²SCAN+rVV10": -1, "range_over_the_functionals": [-1, 5]}}, "in_r²SCAN+rVV10": {"geometry": {"about": "A bond here is a distance within 0.4 Å of the sum of two covalent radii, or 0.3 Å with H.", "binding": "Its S is bonded to 1 Ru of the surface. It donates 1 hydrogen bond.", "bonds_to_the_surface": {"adsorbate S (which had bonds to 1 C and 1 H) to surface Ru": {"ang": [2.4], "bond_index_ICOBI": [0.44]}}, "hydrogen_bonds_ang": [{"adsorbate S–H···O": 2.27}], "height_of_its_lowest_S_over_the_outermost_O_ang": 1.24, "its_most_changed_bonds_free_and_adsorbed_ang": {"S–C": [[1.82, 1.842]], "C–H": [[1.092, 1.106], [1.096, 1.1], [1.094, 1.096], [1.092, 1.091]], "S–H": [[1.343, 1.353]]}, "angles_free_and_adsorbed_deg": {"at its bonded S": [[96.6], [96.3]]}, "largest_move_in_the_slab_but_for_H_ang": {"Ru": 0.08}, "shortest_distance_to_its_periodic_images_ang": 4.95}, "parts_of_the_energy_eV": {"straining_the_slab": 0.07, "straining_the_adsorbate": 0.1, "between_its_periodic_images_without_the_slab": -0.01, "joining_the_two_in_those_shapes": -2.08}, "rVV10's_term_within_the_whole_eV": -0.62, "bader_charges_e": {"net_on_the_adsorbate's_atoms": 0.14, "at_its_closest_bonds_before_and_after": {"adsorbate S (which had bonds to 1 C and 1 H)": [0.0, 0.01], "surface Ru": [-0.01, 0.05]}}, "dipole_of_the_free_adsorbate_debye": 1.87, "work_function_clean_and_covered_eV": [5.29, 4.19], "d_band_centre_of_the_clean_site_from_the_fermi_level_eV": {"Ru": -1.64}, "other_relaxed_structures": [{"binding": "Its S is bonded to 1 Ru of the surface. It donates 1 hydrogen bond.", "closest_bonds": ["adsorbate S (which had bonds to 1 C and 1 H) to surface Ru, 2.39 Å"], "energy_from_the_same_zero_eV": -1.89}, {"binding": "Its S is bonded to 1 Ru of the surface.", "closest_bonds": ["adsorbate S (which had bonds to 1 C and 1 H) to surface Ru, 2.40 Å"], "energy_from_the_same_zero_eV": -1.88}], "structure": {"about": "In Å, from the slab's nearest atom, with z along the outward normal.", "cell_ang": [[10.788, 0.0, 0.0], [-5.394, 9.343, 0.0], [0.0, 0.0, 28.0]], "adsorbate": ["C -0.01 5.68 2.28", "C 1.21 4.90 2.73", "C 1.19 3.46 2.22", "C 2.55 2.79 2.27", "S 2.73 1.29 1.22", "H -0.02 5.76 1.17", "H -0.95 5.20 2.56", "H -0.01 6.70 2.67", "H 1.29 4.91 3.82", "H 2.11 5.39 2.35", "H 0.46 2.86 2.78", "H 0.83 3.46 1.18", "H 2.82 2.47 3.28", "H 3.33 3.46 1.91", "H 1.52 0.77 1.50"], "nearest_atoms_of_the_slab": ["O 0.00 0.00 0.00", "O 2.72 4.70 -0.03", "Ru 2.68 1.57 -1.16", "Ru 1.27 3.87 -1.16", "Ru 0.00 6.23 -1.23", "Ru -0.02 1.65 -1.16", "Ru 1.42 -0.83 -1.15", "O -2.68 4.67 -0.01", "Ru -1.27 3.84 -1.16", "Ru 4.14 3.86 -1.16", "O 5.41 0.00 -0.02", "Ru 3.97 -0.83 -1.15", "Ru 5.40 1.65 -1.15", "Ru -2.70 6.32 -1.15", "Ru 2.70 6.34 -1.16", "Ru 1.43 8.53 -1.15"]}}, "as_the_other_functionals_relaxed_it": {"rev-vdW-DF2": {"lattice_longer_by_percent": 0.5, "bond_from_its_S_to_Ru_ang": 2.41}, "vdW-DF2": {"lattice_longer_by_percent": 3.6, "binding": "Its S is bonded to 1 Ru of the surface.", "bond_from_its_S_to_Ru_ang": 2.55}}, "orbital_levels_from_the_vacuum_eV": {"about": "An empty level within 1.2 eV of the vacuum is left out.", "r²SCAN+rVV10": {"free_adsorbate": {"highest_filled": -5.72}}}, "runs_below": "They are those on the slab with its adsorbate, and any that ran out of memory. The references' had like inputs, and are left out with their warnings. The first steps were stopped after six on purpose, which the DFT code can call a failure.", "run_times": ["relaxations with a learned potential, and not DFT (83 atoms): 27 s on one shared H100.", "search for poses with the learned potential PET-MAD-S 1.6.0 and D3 (83 atoms): 1,074 s on 16 vCPUs (AMD EPYC).", "r²SCAN+rVV10 first steps from several poses in the DFT code, 3 runs (83 atoms): 658 to 1,031 s each on 8 vCPUs (AMD EPYC).", "r²SCAN+rVV10 relaxation, 4 runs (83 atoms): 97 to 138 s each on 8 vCPUs (AMD EPYC).", "r²SCAN+rVV10 single point, 4 runs (83 atoms): 384 to 883 s each on 8 vCPUs (AMD EPYC).", "rev-vdW-DF2 relaxation (83 atoms): 472 s on 8 vCPUs (AMD EPYC).", "rev-vdW-DF2 single point (83 atoms): 108 s on 8 vCPUs (AMD EPYC).", "vdW-DF2 relaxation (83 atoms): 833 s on 8 vCPUs (AMD EPYC).", "vdW-DF2 single point (83 atoms): 124 s on 8 vCPUs (AMD EPYC)."]}